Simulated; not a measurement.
{"formula": "MgGa4O7", "space_group": "C2/c", "property": "point defect", "of": {"defect": "F on O's site", "site": ["O", "8f", 0.1014, 0.2414, 0.6141]}, "method": {"name": "HSE06 supercell at one k-point, with the atoms held where r²SCAN left them after a search in PBEsol, and corrected for its size", "program": "VASP 6.6.1, with our DFT code for the band gap and the permittivities, and pydefect 0.10.1 for the correction"}, "notes": ["Only the nearest neighbours are listed, so longer bonds may be left out.", "The remaining notes are on the crystal's structure and ground state.", "The gap in r²SCAN is typically 20 to 30% too narrow, by our tests."], "caution": "Some of these results are doubtful; see the notes after them.", "values": {"host_band_gap_eV": 4.5, "stable_charges": [1, -1], "transition_levels": [{"charges": "+1/-1", "above_valence_band_eV": 4.23, "below_conduction_band_eV": 0.27}]}, "structure": {"cell": {"a": 12.581, "b": 8.856, "c": 5.471, "beta": 104.97}, "sites": [["Mg", "4e", 0, 0.2194, 0.25], ["Ga", "8f", 0.1212, 0.4359, 0.7133], ["Ga", "8f", 0.1465, 0.0836, 0.8319], ["O", "4e", 0, 0.4541, 0.25], ["O", "8f", 0.1014, 0.2414, 0.6141], ["O", "8f", 0.1053, 0.0849, 0.1302], ["O", "8f", 0.1994, 0.4364, 0.0553]], "relaxed_in": "r²SCAN", "starting_structure": "a guess, made by putting other elements into another crystal's structure, and relaxing or resizing it with learned potentials"}, "ground_state": {"method": "r²SCAN", "program": "our DFT code", "energy_above_hull_meV_per_atom": 41, "magnetic_order": "none"}, "notes_on_the_results": {"notes": ["Charges from +1 to −1 were calculated, in a supercell of 96 atoms whose images lie 10.4 Å apart. There, at one mean-value k-point, away from Γ, VASP relaxed 14 defect structures with PBEsol, and then, with r²SCAN, the best at each charge that the defect held. A relaxation stops, often at its first step in the second functional, once it is predicted to gain under 4 meV more in the first or 8 meV in the second, and that gain is counted. One that runs out of steps may have up to 50 meV left. The size correction (after Kumagai and Oba) uses a static permittivity of 6 to 26 by axis. Of three sites it is on the one that is lowest at a charge of +1, by 0.27 and 0.47 eV in PBEsol. Its other charges were started only there, and on another site its levels may differ. Of the four sites that O has, only three were calculated.", "VASP then ran HSE06 on three of the defect's structures and on the perfect cell, with the atoms held. Those are the states that were stable in r²SCAN or might become so, and the hybrid hasn't tested any other charge. The valence-band top is the perfect cell's highest level, moved by r²SCAN's step from its k-point to the true top, and the gap of 4.5 eV is HSE06's by our DFT code.", "As the Fermi level rises through the gap, the defect's charge goes from +1 to −1. (+1/−1) lies 4.23 eV above the valence-band top and 0.27 eV below the conduction-band bottom. It takes more than one electron at once (negative U), and there the charge 0 lies 0.23 eV higher by a hydrogen-like estimate.", "Counting from the valence-band top, the study from r²SCAN's energies, in the same gap, has (+1/−1) at 4.08 eV.", "At a charge of +1, it has 2 Ga at 1.97 Å and 1 Mg at 2.27 Å, where O had 2 Ga at 1.80 to 1.83 Å and 1 Mg at 2.08 Å. At a charge of −1, it has 1 Mg at 1.96 Å and 1 Ga at 2.03 Å, where O had 2 Ga at 1.80 to 1.83 Å and 1 Mg at 2.08 Å (of which 1 Ga is now 2.76 Å away), and lies 1.4 Å off the site.", "HSE06 often makes so wide a gap too narrow, by a few tenths of an eV or, in the widest, by over 2 eV, so levels may lie further from one edge or both than is given, and one just inside the true gap may be missed."], "on_the_method": {"known_error": "Twenty donors' levels were 0.13 eV from measured ones on average, but the eight deeper than 0.1 eV were 0.3 off and the worst 1.2."}}, "run_times": {"this_property": ["Our DFT code, r²SCAN single point (24 atoms, 36 k-points): 10 s on 4 vCPUs (Intel Xeon).", "Our DFT code, HSE06 single point with band energies (24 atoms, 30 k-points, bands at 2 k-points): 93 s on 16 vCPUs (Intel Xeon).", "Our DFT code, r²SCAN single point with band energies (24 atoms, 64 k-points, bands at 4 k-points): 21 s on 4 vCPUs (Intel Xeon).", "Our DFT code, r²SCAN DFPT Γ-point phonons, permittivity and Born charges with their ground state (24 atoms, 36 k-points, further k-points of its own for the field's response): 65 s on 16 vCPUs (AMD EPYC).", "pydefect, finite-size charge corrections, 19 runs: 2 to 6 s each on 4 vCPUs (AMD EPYC), summing to 63 s.", "Its runs, timed or not, include those on the perfect crystal, and the semilocal search for the defect's structures."]}}